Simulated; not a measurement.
{"formula": "YTaO4", "space_group": "P2/c", "property": "large polarons", "method": {"name": "r²SCAN, by Fröhlich's model and Feynman's solution of it, from the band masses, the Born charges and the vibrations at Γ", "program": "dft", "known_error": "In our tests on six simple semiconductors and halides, the electrons' coupling lay within 20% of the value that follows from measurements in five (listed by Devreese, arXiv:cond-mat/0004497) and was half of it in CuCl (whose measured phonon we took from memory), and holes, edges of d or f bands and compounds of Pb, Bi or Po weren't tested."}, "notes": ["Spin–orbit coupling is left out. Where the edge is made of the p, d or f levels of Ta, it can change a mass severalfold, and the other values change with the mass.", "Masses are in electron masses, at the polar phonons' energy from each band edge, and α is the Fröhlich coupling. The model leaves out short-range forces, which can trap a carrier whatever its α.", "Here k is in the reciprocal vectors of the cell that is given.", "The remaining notes are on the crystal's structure and ground state.", "In a wide-gap oxide of Ti, V, Nb, Ta, Mo or W, the gap in r²SCAN is typically 0 to 15% below the measured edge of absorption, by our tests."], "caution": "Some of these results are doubtful; see the notes after them.", "values": {"electron_frohlich_coupling": 3.18, "electron_polaron_binding_meV": 244, "electron_polaron_mass_m_e": 3.7, "hole_frohlich_coupling": 3.58, "hole_polaron_binding_meV": 276, "hole_polaron_mass_m_e": 5.4, "mean_longitudinal_polar_phonon_meV": 73}, "structure": {"cell": {"a": 5.115, "b": 5.459, "c": 5.305, "beta": 96.47}, "sites": [["Y", "2e", 0, 0.2339, 0.25], ["Ta", "2f", 0.5, 0.6947, 0.25], ["O", "4g", 0.2513, 0.0841, 0.5994], ["O", "4g", 0.2683, 0.4367, 0.9925]], "relaxed_in": "r²SCAN", "starting_structure": "a measured one from the Crystallography Open Database"}, "ground_state": {"method": "r²SCAN", "program": "dft", "energy_above_hull_meV_per_atom": 0, "magnetic_order": "none"}, "notes_on_the_results": {"notes": ["ε∞ is 4.30 and ε₀ is 15.8, and 1/ε∞ − 1/ε₀, as a mean over directions, is 0.168. The longitudinal polar modes that screen most lie between 40 and 102 meV.", "Electrons, at a point near k = (0.34, 0.5, 0.36): the conductivity mass is 1.8, and α uses ⟨√m⟩² = 1.9. Summed over the polar modes, α is 3.18, and with a mean phonon of 73 meV the length √(ħ/2mω) is 5.3 Å. The polaron is bound by 244 meV, and its mass is 3.7. So heavy a carrier, with so short a length, may really be a small polaron, which this model doesn't describe.", "Holes, at Γ: the conductivity mass is 2.1, and α uses ⟨√m⟩² = 2.3. Summed over the polar modes, α is 3.58, and with a mean phonon of 73 meV the length √(ħ/2mω) is 4.7 Å. The polaron is bound by 276 meV, and its mass is 5.4. With the band's anisotropy, the coupling is taken to add to the polaron's mass as α = 4.00 would in a round band. By direction and band, the masses run from about 1.2 to 4.4 or more, so one mass stands for them only roughly. So heavy a carrier, with so short a length, may really be a small polaron, which this model doesn't describe."]}, "run_times": {"this_property": ["r²SCAN DFPT Γ-point phonons, permittivity and Born charges with their ground state (12 atoms, 72 k-points, 288-point k-mesh for the field's response in a reduced basis): 3.5 min on 16 vCPUs (AMD EPYC).", "r²SCAN single point with band energies (12 atoms, 72 k-points, bands at 393 k-points): 10 s on 16 vCPUs (AMD EPYC).", "r²SCAN single point with band energies, 2 runs (12 atoms, 72 k-points): 7 s (bands at 1 k-point) and 12 s (bands at 105 k-points) on 4 vCPUs.", "Together these used 59 vCPU-minutes."]}}